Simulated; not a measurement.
{"formula": "CaRh2Ga2B", "space_group": "P4/mmm", "property": "orbital make-up of the electronic states", "method": {"name": "r²SCAN, with Löwdin's projections of the states", "program": "our DFT code", "known_error": "In our tests on 61 crystals, our DFT code and VASP agreed within 0.05 eV on a centre and 1 point on a share nine times in ten, but another choice of orbitals often changes a share by 10 to 60% of itself, and typically moves a centre by 0.1 eV, or by 0.3 for an early metal's d and 0.7 for a metal's p."}, "notes": ["Our DFT code projects the states on free atoms' orbitals, made orthogonal by Löwdin's method, and our own script averages over energy, so counts and shares are approximate.", "A shell's centre is the mean energy of the middle 80% of its filled states, over all its element's atoms, and its marks are the means around their 10% and 90% points. Its count includes its share of the bonds, so a formally empty shell has one too.", "Energies are from the Fermi level, and states are counted down to −12 eV, or −17 for Ga 4s, Ga 4p and B 2p. A shell may have gaps between its marks, so its centre is a mean and needn't be a level. Weight in a distant band can pull a mark far out, and the centre too.", "Densities of states are of both spins, and are converged to about 5%, except beside narrow peaks and in dips. Those at the Fermi level are averaged over about 0.1 eV, so beside a steep edge they take in its tail.", "The rest of the states lies in shells that aren't named, such as most elements' outer s, or in no orbital, as between the atoms. Most metals' empty p shells aren't projected on, so their neighbours' counts and shares take in part of that weight.", "The empty d shell of Ca is projected on for the shares, and not for the counts.", "The d shell of Ca is wide enough to take in part of the neighbours' states, so its weight at the Fermi level can be too high."], "values": {"filled_shells": {"Rh 4d": {"electrons_per_atom": 8.3, "centre_eV": -3.66, "lower_mark_eV": -6.3, "upper_mark_eV": -1.8}, "Ga 4s": {"electrons_per_atom": 1.2, "centre_eV": -7.29, "lower_mark_eV": -9.0, "upper_mark_eV": -3.2}, "Ga 4p": {"electrons_per_atom": 2.3, "centre_eV": -3.35, "lower_mark_eV": -7.3, "upper_mark_eV": -0.8}, "B 2p": {"electrons_per_atom": 2.3, "centre_eV": -4.6, "lower_mark_eV": -7.0, "upper_mark_eV": -1.8}}, "states_at_the_fermi_level_per_eV_per_atom": 0.48, "mean_states_per_eV_per_atom_in_ranges_from_the_fermi_level": {"−1.5 to 0 eV": 0.3, "−0.3 to 0 eV": 0.3, "0 to 0.3 eV": 0.59, "0 to 1.5 eV": 0.5}, "shares_at_the_fermi_level_percent": {"Rh 4d": 53, "Ga 4p": 25, "Ca 3d": 10, "B 2p": 6, "Ga 4s": 1, "the rest": 5}, "states_at_the_fermi_level_per_eV_per_atom_of_its_element": {"Ca 3d": 0.29, "Rh 4d": 0.77, "Ga 4s": 0.02, "Ga 4p": 0.36, "B 2p": 0.16}}, "structure": {"cell": {"a": 4.124, "c": 5.643}, "sites": [["Ca", "1a", 0, 0, 0], ["Rh", "2e", 0, 0.5, 0.5], ["Ga", "2h", 0.5, 0.5, 0.2228], ["B", "1b", 0, 0, 0.5]], "relaxed_in": "r²SCAN", "starting_structure": "a calculated one from the Alexandria database"}, "ground_state": {"method": "r²SCAN", "program": "our DFT code", "energy_above_hull_meV_per_atom": 69, "magnetic_order": "none"}, "notes_on_the_results": {"notes": ["Within 1.5 eV of the Fermi level the density of states, per eV and atom and averaged over about 0.1 eV, is highest (0.70) at +0.30 eV. Within 1.5 eV of the Fermi level it is lowest (0.16) at −0.45 eV."]}, "run_times": {"this_property": ["Our DFT code, r²SCAN single point with density of states, 2 runs (6 atoms, 567 k-points, 3,072-point k-mesh for the density of states): 27 to 35 s each on 4 vCPUs (AMD EPYC).", "Of these, the runs added for the analysis of the shells (methods run: r²SCAN) used 1.8 vCPU-minutes.", "Of these, the runs added for the analysis of the Fermi level (methods run: r²SCAN) used 2.3 vCPU-minutes.", "A calculation may also rest on runs that weren't added for it."]}}